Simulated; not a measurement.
{"formula": "Pd2Pt4Au", "space_group": "C2/m", "property": "orbital make-up of the electronic states", "method": {"name": "r²SCAN, with Löwdin's projections of the states", "program": "our DFT code", "known_error": "In our tests on 61 crystals, our DFT code and VASP agreed within 0.05 eV on a centre and 1 point on a share nine times in ten, but another choice of orbitals often changes a share by 10 to 60% of itself, and typically moves a centre by 0.1 eV, or by 0.3 for an early metal's d and 0.7 for a metal's p."}, "notes": ["Our DFT code projects the states on free atoms' orbitals, made orthogonal by Löwdin's method, and our own script averages over energy, so counts and shares are approximate.", "A shell's centre is the mean energy of the middle 80% of its filled states, over all its element's atoms, and its marks are the means around their 10% and 90% points. Its count includes its share of the bonds, so a formally empty shell has one too.", "Energies are from the Fermi level, and states are counted down to −12 eV. A shell may have gaps between its marks, so its centre is a mean and needn't be a level. Weight in a distant band can pull a mark far out, and the centre too.", "Densities of states are of both spins, and are converged to about 5%, except beside narrow peaks and in dips. Those at the Fermi level are averaged over about 0.1 eV, so beside a steep edge they take in its tail.", "The rest of the states lies in shells that aren't named, such as most elements' outer s, or in no orbital, as between the atoms. Most metals' empty p shells aren't projected on, so their neighbours' counts and shares take in part of that weight.", "These states are calculated without spin–orbit coupling, which would split Au 5d and Pt 5d."], "structure": {"cell": {"a": 8.802, "b": 3.949, "c": 6.289, "beta": 98.33}, "sites": [["Pd", "4i", 0.2858, 0, 0.8568], ["Pt", "4i", 0.1445, 0, 0.4322], ["Pt", "4i", 0.4292, 0, 0.2901], ["Au", "2a", 0, 0, 0]], "relaxed_in": "r²SCAN", "starting_structure": "a calculated one from the Alexandria database"}, "values": {"filled_shells": {"Pd 4d": {"electrons_per_atom": 9.3, "centre_eV": -2.56, "lower_mark_eV": -5.2, "upper_mark_eV": -0.5}, "Pt 5d": {"electrons_per_atom": 8.9, "centre_eV": -3.12, "lower_mark_eV": -5.8, "upper_mark_eV": -0.5}, "Au 5d": {"electrons_per_atom": 9.7, "centre_eV": -4.26, "lower_mark_eV": -5.9, "upper_mark_eV": -1.4}}, "states_at_the_fermi_level_per_eV_per_atom": 1.53, "mean_states_per_eV_per_atom_in_ranges_from_the_fermi_level": {"−1.5 to 0 eV": 1.5, "−0.3 to 0 eV": 1.89, "0 to 0.3 eV": 1.11, "0 to 1.5 eV": 0.47}, "shares_at_the_fermi_level_percent": {"Pt 5d": 65, "Pd 4d": 26, "Au 5d": 4, "the rest": 4}, "states_at_the_fermi_level_per_eV_per_atom_of_its_element": {"Pd 4d": 1.41, "Pt 5d": 1.74, "Au 5d": 0.46}}, "ground_state": {"method": "r²SCAN", "program": "our DFT code", "energy_above_hull_meV_per_atom": 40, "magnetic_order": "none"}, "notes_on_the_results": {"notes": ["Within 1.5 eV of the Fermi level the density of states, per eV and atom and averaged over about 0.1 eV, is highest (1.96) at −0.15 eV. Within 1.5 eV of the Fermi level it is lowest (0.24) at +0.75 eV."]}, "run_times": {"this_property": ["Our DFT code, r²SCAN single point with density of states (7 atoms, 600 k-points, 3,564-point k-mesh for the density of states): 33 s on 16 vCPUs (AMD EPYC)."]}}